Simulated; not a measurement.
{"material": "amorphous SiO₂/largely crystalline HfO₂ with an oxide layer of Zr, at 3.6×10¹⁴ cations/cm²", "family": "thinner and thicker dipole layers between amorphous silica and largely crystalline hafnia", "design": {"dopant": "Zr", "codopant": null, "share": 50, "cations": 4}, "added_cations_1e14_per_cm2": {"Zr": 3.63}, "method": "Learned potentials made this structure. NEP89 quenched the two films, and PET-MAD relaxed them, and then, with every mass set to 25 u, melted the middle of the stack at 5000 K, held it at 3200 K for 4.5 ps, cooled it to 1400 K in 9 ps and then to 100 K, and relaxed it. r²SCAN at 500 eV (PAW, Γ point, dipole correction) then relaxed it for up to 12 steps, towards 0.12 eV/Å. Atoms tagged 0 stayed where the potentials put them, and those tagged 2 moved as one body. The undoped stacks' and crystalline oxides' values were calculated beforehand in the DFT code, with the same PAW files. A threshold shift is the vacuum step of a blank, which is the same stack with a layer of HfO₂, less this stack's. The blank's layer has as many cations as this one. What HSE06 adds to the blank is taken from a blank with eight. No cell was tested for whether bonds still join the silica to the hafnia.", "check_against_measurements": "At this dose the method failed its check. With La, Al and Y, mean shifts from the blank were 0.165 V off, where predicting no shift gives 0.166, though the three came out in the measured order. From the stack with no layer, which wasn't the check's zero, they were 0.05 V off. The measured values were interpolated or scaled from other doses, and the other elements and quantities are unchecked at this one. No measured shift was compared for Zr.", "limits": "There is no silicon channel, gate metal or fixed charge, and the layer was put at the interface by hand. The potentials have no explicit long-range electrostatics. PET-MAD's energies favour large dipoles more than r²SCAN's do, so it probably exaggerates differences between layers. The slab's free faces can set its gap. The melt's height is fixed by an assumed volume for each oxide, which the added thickness mostly repeats.", "note": "This is one small glass. Its step scatters from glass to glass by 0.6 to 1.2 V, depending on the layer, so only the mean of many is a prediction. A state's shares are as the DFT code divides it among the atoms, and another division would give other shares.", "zero_of_the_shifts": "The blank only adds HfO₂ to HfO₂, which should shift nothing, yet its vacuum step lies 0.21 ± 0.05 V from that of the stack with no layer, for an unknown cause. So the zero of these shifts is unsure by about that much, and those from the blank were mostly more negative than the measured ones. This layer's mean shift is negative from the blank and positive from the stack with no layer, so the calculation doesn't show which way it moves a threshold.", "threshold_shift_of_all_cells_V": {"mean": -0.005, "standard_error": 0.066, "cells": 126, "mean_from_the_stack_with_no_layer": 0.207}, "r2SCAN": {"vacuum_step_hafnia_less_silica_eV": -1.558, "slab_gap_eV": 4.419, "highest_filled_state_shares": {"O": 0.96, "Si": 0.02, "Hf": 0.02, "Zr": 0.01}, "lowest_empty_state_shares": {"O": 0.34, "Si": 0.01, "Hf": 0.05, "Zr": 0.59}, "threshold_shift_V": 0.204, "largest_force_left_eV_per_angstrom": 0.083, "dopants": {"Zr": {"effective_coordination_number": 4.87, "oxygen_bond_angstrom": 2.048, "share_of_its_oxygens_on_Si": 0.5, "share_of_its_oxygens_on_Hf": 0.61}}, "Si_O_Si_bridges": 41, "oxygens_on_one_Si": 14, "O_O_bonds": 0}, "structure_from_the_learned_potentials": {"cell_angstrom": [10.5, 10.5, 28.0], "elements": "O O O O O O Si Si O Si Si O Si Si O O O Si O O O O O Si O Si O O O O O O Si O O Si Si Si O Si O O O O Si O O O Si O O Si Si Si O Si O O O Si O Si O O O Si O O O Si O O O Hf O Hf O O Hf O O O O O Hf Hf O O O O O O Hf O Hf O O O O Hf O O O O O O Hf Hf Hf Hf O O Hf O O O Hf Hf O O O Hf O O O Hf Hf Hf O Hf O O O Hf Hf O O Hf O O O O O Hf O O Zr O O Zr O Zr O O Zr O", "tags": "010010110101110000001111100001100101110110010101000011100010001111111111211221122212122212112112111122211112121122222122212122222121121112112111111111111111", "positions_angstrom": [[6.141, 8.973, 7.411], [8.267, 4.199, 13.417], [9.391, 1.949, 9.171], [10.166, 5.298, 6.365], [0.958, 7.827, 10.021], [6.963, 2.756, 8.523], [8.329, 3.205, 9.316], [10.071, 8.656, 13.921], [1.742, 6.793, 5.593], [4.789, 8.635, 10.445], [8.683, 5.002, 6.971], [8.824, 0.222, 11.187], [8.458, 4.128, 15.035], [1.792, 10.396, 15.336], [5.403, 3.307, 6.566], [3.148, 7.397, 7.77], [1.824, 9.548, 8.094], [3.17, 6.574, 6.365], [3.683, 3.306, 8.543], [4.172, 9.455, 9.16], [6.432, 8.567, 10.434], [8.124, 1.753, 13.066], [0.158, 5.739, 11.344], [3.516, 3.438, 10.181], [4.36, 7.071, 10.262], [0.199, 6.823, 6.115], [8.494, 9.266, 6.687], [4.538, 7.1, 5.636], [6.724, 8.22, 5.116], [3.954, 2.134, 11.068], [0.828, 3.772, 12.945], [7.877, 6.436, 6.75], [0.592, 8.653, 8.681], [2.035, 3.974, 10.581], [10.077, 9.801, 9.164], [9.031, 0.403, 9.619], [10.458, 7.335, 11.195], [7.376, 7.407, 11.077], [7.638, 0.006, 8.925], [7.565, 3.117, 12.44], [8.932, 7.601, 10.696], [3.407, 5.007, 6.616], [8.854, 4.558, 8.544], [0.308, 8.146, 12.568], [5.357, 8.448, 6.054], [10.098, 4.095, 15.404], [4.016, 9.436, 6.396], [1.645, 2.938, 16.879], [8.147, 7.855, 5.905], [7.968, 3.675, 6.285], [6.979, 1.038, 6.578], [7.304, 10.127, 7.398], [4.497, 2.291, 12.62], [5.278, 5.785, 9.988], [6.69, 10.075, 12.763], [4.506, 4.257, 7.532], [0.11, 7.644, 7.517], [5.345, 5.358, 8.446], [5.047, 6.959, 14.123], [3.329, 9.028, 7.844], [9.567, 7.525, 5.137], [6.842, 2.643, 6.913], [7.982, 3.375, 10.894], [8.589, 0.065, 17.228], [1.6, 1.257, 14.524], [8.148, 0.204, 12.646], [4.553, 4.572, 10.776], [9.24, 7.468, 14.577], [6.794, 5.999, 10.491], [1.373, 4.799, 11.831], [0.572, 9.296, 15.095], [9.149, 9.93, 13.622], [10.331, 3.613, 22.883], [3.432, 9.266, 17.529], [10.255, 7.851, 19.009], [10.329, 10.303, 21.357], [5.08, 9.185, 21.07], [6.757, 5.327, 19.183], [5.095, 6.743, 18.773], [5.079, 6.463, 20.871], [5.08, 3.933, 21.061], [6.827, 3.614, 22.88], [5.064, 5.452, 17.187], [8.579, 9.188, 21.064], [5.111, 1.544, 18.684], [6.829, 5.052, 21.351], [10.332, 6.419, 22.822], [10.327, 1.17, 22.834], [5.107, 0.136, 17.302], [1.578, 9.183, 21.066], [10.407, 5.34, 19.278], [3.363, 5.338, 19.198], [1.578, 7.711, 22.454], [3.218, 0.094, 19.121], [1.606, 3.232, 14.651], [8.58, 3.938, 21.068], [6.842, 0.087, 19.202], [1.592, 8.26, 17.343], [6.998, 2.604, 18.685], [6.796, 9.297, 17.401], [5.087, 1.212, 20.873], [8.579, 6.466, 20.868], [3.326, 8.859, 22.884], [3.248, 2.613, 18.893], [3.37, 7.876, 19.074], [1.538, 0.222, 16.972], [6.713, 4.176, 17.33], [1.579, 2.464, 22.459], [8.534, 6.678, 18.779], [5.079, 7.712, 22.457], [1.562, 5.472, 17.359], [5.017, 2.952, 17.165], [10.331, 5.05, 21.351], [3.33, 6.417, 22.826], [1.584, 6.46, 20.868], [10.328, 8.86, 22.881], [3.329, 10.297, 21.356], [10.245, 9.198, 17.506], [6.828, 6.42, 22.825], [6.83, 8.861, 22.883], [8.58, 1.218, 20.873], [1.592, 1.479, 18.645], [1.581, 3.931, 21.064], [8.558, 8.025, 17.142], [3.33, 3.611, 22.881], [3.33, 5.049, 21.351], [8.578, 7.716, 22.453], [5.081, 2.466, 22.455], [3.332, 1.169, 22.826], [8.547, 1.317, 18.775], [1.575, 1.211, 20.876], [10.409, 0.033, 19.137], [3.24, 9.654, 15.303], [6.83, 10.304, 21.358], [10.486, 4.241, 17.512], [8.656, 5.089, 17.529], [7.368, 5.36, 15.445], [8.58, 2.465, 22.46], [2.478, 5.801, 12.538], [10.235, 2.548, 18.609], [6.834, 1.171, 22.833], [3.491, 3.304, 13.406], [5.044, 8.119, 17.234], [1.592, 6.824, 18.829], [7.806, 3.008, 16.004], [5.935, 3.114, 12.632], [7.226, 7.232, 14.612], [6.537, 9.013, 15.294], [2.948, 4.716, 15.332], [3.365, 4.206, 17.459], [6.84, 7.876, 18.945], [5.023, 9.562, 13.7], [4.518, 0.949, 13.476], [4.286, 9.078, 11.915], [3.938, 5.4, 13.735], [7.26, 7.312, 12.669]]}, "structure_after_r2SCAN": {"cell_angstrom": [10.5, 10.5, 28.0], "elements": "O O O O O O Si Si O Si Si O Si Si O O O Si O O O O O Si O Si O O O O O O Si O O Si Si Si O Si O O O O Si O O O Si O O Si Si Si O Si O O O Si O Si O O O Si O O O Si O O O Hf O Hf O O Hf O O O O O Hf Hf O O O O O O Hf O Hf O O O O Hf O O O O O O Hf Hf Hf Hf O O Hf O O O Hf Hf O O O Hf O O O Hf Hf Hf O Hf O O O Hf Hf O O Hf O O O O O Hf O O Zr O O Zr O Zr O O Zr O", "tags": "010010110101110000001111100001100101110110010101000011100010001111111111211221122212122212112112111122211112121122222122212122222121121112112111111111111111", "positions_angstrom": [[6.141, 8.973, 7.411], [8.243, 4.268, 13.331], [9.391, 1.949, 9.171], [10.166, 5.298, 6.365], [0.993, 7.814, 9.995], [6.963, 2.756, 8.523], [8.332, 3.202, 9.303], [10.049, 8.67, 13.85], [1.742, 6.793, 5.593], [4.786, 8.637, 10.435], [8.683, 5.002, 6.971], [8.825, 0.231, 11.182], [8.465, 4.187, 14.942], [1.786, 10.452, 15.213], [5.403, 3.307, 6.566], [3.148, 7.397, 7.77], [1.824, 9.548, 8.094], [3.17, 6.574, 6.365], [3.683, 3.306, 8.543], [4.172, 9.455, 9.16], [6.425, 8.583, 10.395], [8.157, 1.796, 13.061], [0.11, 5.747, 11.301], [3.501, 3.452, 10.169], [4.354, 7.076, 10.252], [0.199, 6.823, 6.115], [8.494, 9.266, 6.687], [4.538, 7.1, 5.636], [6.724, 8.22, 5.116], [3.944, 2.141, 11.034], [0.799, 3.775, 12.866], [7.877, 6.436, 6.75], [0.592, 8.653, 8.681], [2.018, 3.999, 10.531], [10.077, 9.801, 9.164], [9.034, 0.403, 9.615], [10.434, 7.34, 11.12], [7.399, 7.443, 11.017], [7.638, 0.006, 8.925], [7.561, 3.133, 12.405], [8.935, 7.595, 10.541], [3.407, 5.007, 6.616], [8.854, 4.558, 8.544], [0.247, 8.193, 12.472], [5.357, 8.448, 6.054], [10.097, 4.169, 15.298], [4.016, 9.436, 6.396], [1.628, 2.996, 16.756], [8.147, 7.855, 5.905], [7.968, 3.675, 6.285], [6.979, 1.038, 6.578], [7.304, 10.127, 7.398], [4.491, 2.307, 12.58], [5.271, 5.79, 9.989], [6.642, 10.183, 12.681], [4.506, 4.257, 7.532], [0.11, 7.644, 7.517], [5.345, 5.358, 8.446], [5.14, 6.934, 13.989], [3.329, 9.028, 7.844], [9.567, 7.525, 5.137], [6.842, 2.643, 6.913], [7.967, 3.386, 10.865], [8.573, 0.128, 17.095], [1.615, 1.308, 14.395], [8.127, 0.246, 12.627], [4.53, 4.59, 10.785], [9.304, 7.454, 14.557], [6.769, 6.015, 10.536], [1.341, 4.822, 11.775], [0.578, 9.352, 14.968], [9.069, 9.917, 13.619], [10.314, 3.708, 22.74], [3.417, 9.334, 17.415], [10.227, 7.928, 18.866], [10.312, 10.398, 21.214], [5.063, 9.28, 20.927], [6.734, 5.401, 19.043], [5.072, 6.81, 18.633], [5.062, 6.558, 20.728], [5.063, 4.028, 20.918], [6.811, 3.709, 22.737], [5.05, 5.518, 17.047], [8.562, 9.283, 20.922], [5.083, 1.617, 18.544], [6.812, 5.147, 21.208], [10.315, 6.514, 22.68], [10.31, 1.265, 22.691], [5.089, 0.207, 17.168], [1.562, 9.278, 20.923], [10.399, 5.43, 19.138], [3.347, 5.422, 19.058], [1.562, 7.806, 22.311], [3.205, 0.182, 18.985], [1.62, 3.279, 14.556], [8.563, 4.033, 20.926], [6.829, 0.162, 19.063], [1.574, 8.336, 17.221], [6.974, 2.67, 18.551], [6.776, 9.364, 17.293], [5.07, 1.307, 20.73], [8.562, 6.561, 20.725], [3.31, 8.954, 22.742], [3.227, 2.699, 18.761], [3.351, 7.956, 18.949], [1.524, 0.293, 16.836], [6.69, 4.236, 17.204], [1.562, 2.559, 22.316], [8.514, 6.749, 18.64], [5.062, 7.807, 22.314], [1.548, 5.543, 17.218], [4.999, 3.014, 17.027], [10.315, 5.145, 21.208], [3.313, 6.512, 22.684], [1.567, 6.556, 20.726], [10.311, 8.956, 22.738], [3.312, 10.392, 21.213], [10.22, 9.267, 17.372], [6.812, 6.515, 22.682], [6.813, 8.956, 22.74], [8.564, 1.313, 20.73], [1.575, 1.562, 18.505], [1.564, 4.026, 20.922], [8.514, 8.08, 17.007], [3.314, 3.706, 22.739], [3.314, 5.144, 21.209], [8.562, 7.811, 22.31], [5.064, 2.561, 22.312], [3.315, 1.264, 22.683], [8.532, 1.396, 18.63], [1.559, 1.306, 20.733], [10.392, 0.11, 18.993], [3.224, 9.691, 15.204], [6.813, 10.399, 21.215], [10.475, 4.313, 17.385], [8.641, 5.142, 17.423], [7.361, 5.403, 15.355], [8.563, 2.56, 22.317], [2.439, 5.831, 12.478], [10.214, 2.622, 18.479], [6.817, 1.266, 22.691], [3.484, 3.344, 13.331], [5.023, 8.185, 17.103], [1.574, 6.898, 18.686], [7.821, 3.056, 15.902], [5.935, 3.113, 12.6], [7.266, 7.283, 14.542], [6.521, 9.054, 15.189], [2.964, 4.767, 15.225], [3.354, 4.28, 17.324], [6.815, 7.95, 18.826], [5.017, 9.609, 13.656], [4.477, 0.986, 13.46], [4.267, 9.092, 11.891], [3.951, 5.432, 13.611], [7.402, 7.462, 12.613]]}, "run_times": ["melt and quench of 2 cells with the learned potential PET-MAD, 64 runs (156 atoms): 1,876 to 5,556 s each on 4 vCPUs (AMD EPYC, Intel Xeon).", "r²SCAN relaxation, 128 runs (156 atoms): 100 to 693 s each on 16 vCPUs (AMD EPYC, Intel Xeon).", "HSE06 single point, 4 runs (156 atoms): 367 to 879 s each on 16 vCPUs (AMD EPYC, Intel Xeon)."]}